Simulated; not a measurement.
{"formula": "ZnSiAs1.25P0.75", "space_group": "I-42d", "property": "random alloy", "of": {"alloy": "ZnSi(As1-xPx)2", "x": 0.375}, "method": {"name": "r²SCAN on a special quasirandom cell of 128 atoms, at 0 K and without the entropy of mixing; the gap is HSE06's without spin–orbit coupling, self-consistent on one k-point, plus what a dense mesh adds in the end members, and with degenerate band edges averaged", "program": "The DFT code, and icet 4.0 for the arrangement", "known_error": "In our tests on 14 alloys of tetrahedral semiconductors, the gap (with spin–orbit coupling, where that was calculated) was on average 0.2 eV narrower than the measured one (mostly at low temperature); outside the nitrides the bowing was on average 0.1 eV off, and usually too small; and six alloys' interaction parameters lay on average 0.03 eV from those fitted to phase diagrams, usually above."}, "notes": ["A point with no name holds a band edge of an end member, and in the alloy may lie on a valley's slope.", "The distances are means over each shared site's 4 nearest atoms.", "The formation energy is relative to hcp Zn, diamond Si, black As (not its usual form) and black P (measured enthalpies usually start from red P or else from white P, which lies higher).", "Coordinates of k are in the reciprocal axes of the conventional cell."], "structure": {"cell": {"a": 5.518, "c": 10.752}, "sites": [["Zn", "4a", 0, 0, 0], ["Si", "4b", 0, 0, 0.5], [{"As": 0.625, "P": 0.375}, "8d", 0.2643, 0.25, 0.125]], "relaxed_in": "r²SCAN", "starting_structure": "one between the relaxed ZnSiAs2 and ZnSiP2, both begun in the structure of ZnSiAs2, which is a calculated one from the Materials Project"}, "values": {"band_gap_eV": 1.76, "band_gap_with_spin_orbit_eV": 1.72, "gap_type": "direct", "valence_top_at": "Γ", "conduction_bottom_at": "Γ", "gaps_to_the_conduction_edge_at_other_points_eV": {"near k = (0.07, 0, 1)": 1.96}, "bowing_at_this_x_eV": 0.36, "end_members_gaps_in_this_structure_eV": {"ZnSiAs2": 1.77, "ZnSiP2": 1.98}, "mixing_energy_meV_per_atom": 6.9, "interaction_parameter_eV_per_shared_site": 0.059, "formation_energy_eV_per_atom": -0.319, "density_g_per_cm3": 4.27, "volume_Å3_per_atom": 20.46, "volume_above_vegards_law_percent": -0.1, "mean_nearest_neighbour_distances_Å": {"Zn–As": 2.44, "Zn–P": 2.38, "Si–As": 2.35, "Si–P": 2.28}}, "ground_state": {"method": "r²SCAN", "program": "dft", "energy_above_hull_meV_per_atom": 7}, "notes_on_the_results": {"notes": ["The gap with spin–orbit coupling is HSE06's, less the 0.04 eV that the coupling takes from r²SCAN's gap in this cell.", "The structure is the supercell's average, in ZnSiAs2's symmetry, and the atoms lie up to 0.12 Å from its sites. A learned potential took the relaxation's first steps, and DFT finished it."]}, "run_times": {"this_property": ["r²SCAN single point, 2 runs (8 atoms): 17 s (75 k-points, spin-polarised) and 21 s (245 k-points) on 4 vCPUs (Intel Xeon).", "r²SCAN relaxation (8 atoms, 75 k-points, 5 steps): 6 s on 4 vCPUs (AMD EPYC 9R45).", "r²SCAN single point with band energies, 2 runs (8 atoms, 75 k-points): 6 s (bands at 38 k-points) and 6 s (bands at 21 k-points) on 4 vCPUs.", "The learned potential PET-MAD, first guess at the structure, which DFT may not use (8 atoms): 13 s on 4 vCPUs (AMD EPYC).", "r²SCAN single point, 4 runs (8 atoms): from 7 s (245 k-points) to 14 s (128 k-points) on 4 vCPUs (AMD EPYC), summing to 38 s.", "r²SCAN relaxation (8 atoms, 75 k-points, 4 steps): 7 s on 4 vCPUs (AMD EPYC).", "r²SCAN relaxation (128 atoms, 2×2×2 k-mesh, 4 steps): 2.2 min on 16 vCPUs (AMD EPYC).", "r²SCAN single point with band energies, 4 runs (8 atoms): from 5 s (75 k-points, bands at 11 k-points) to 9 s (75 k-points, bands at 61 k-points) on 4 vCPUs (AMD EPYC), summing to 25 s.", "r²SCAN single point with band energies (128 atoms, 1 k-point, bands at 9 k-points): 2.1 min on 16 vCPUs (AMD EPYC).", "The learned potential PET-MAD, relaxations of the shaken end members, with the choice of their supercell (128 atoms): 89 s on 4 vCPUs (AMD EPYC).", "HSE06 single point with band energies, 4 runs (8 atoms, bands at 4 k-points): from 12 s (75 k-points) to 27 s (5×5×5 k-mesh) on 16 vCPUs (AMD EPYC), summing to 71 s.", "icet and the learned potential PET-MAD, search for a special quasirandom structure, and its relaxation to start DFT from (128 atoms): 60 s on 4 vCPUs (AMD EPYC).", "r²SCAN+SOC single point with band energies, 2 runs (8 atoms, 16 k-points, bands at 4 k-points): 10 to 15 s each on 4 vCPUs (AMD EPYC).", "r²SCAN+SOC single point with band energies (128 atoms, 1 k-point, bands at 1 k-point): 2.1 min on 16 vCPUs (AMD EPYC).", "HSE06 single point with unfolded bands (128 atoms, 1 k-point, bands at 3 k-points): 36 min on 32 vCPUs (AMD EPYC).", "Together these used 21 vCPU-hours.", "Its runs, timed or not, include those on its pure end members."]}}